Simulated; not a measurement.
{"formula": "C22H30CdCl2N10O6S2", "space_group": "P-1", "property": "spin–orbit splittings at the band edges", "method": {"name": "r²SCAN with spin–orbit coupling", "program": "dft", "known_error": "In our tests on 11 semiconductors with no atom heavier than tellurium, r²SCAN's split-off energies were typically 5% under the measured ones (in Carrier and Wei, arXiv:cond-mat/0403409), while its gaps are usually too narrow, and its spin splittings have had only one test against measurement (Sakano et al., arXiv:1205.3005)."}, "notes": ["The bands, and so the gap, were made self-consistent with spin–orbit coupling, with no atom moved.", "The crystal has an inversion, which with time reversal keeps every level twofold, so no band's spins are split.", "Coordinates of k are in the reciprocal axes of the conventional cell."], "caution": "The crystal's structure or ground state is in some doubt; see the notes after the results.", "values": {"r²SCAN_gap_without_the_coupling_eV": 1.98, "r²SCAN_gap_with_the_coupling_eV": 1.98, "valence_top_at": "zone-boundary point k = (0.5, 0, −0.5)", "conduction_bottom_at": "zone-boundary point k = (0, 0, 0.5)", "valence_spin_splitting_meV": 0, "valence_spin_splitting_coefficient_α_eV_Å": 0, "conduction_spin_splitting_meV": 0, "conduction_spin_splitting_coefficient_α_eV_Å": 0}, "structure": {"cell": {"a": 8.735, "b": 9.524, "c": 10.398, "alpha": 98.71, "beta": 112.37, "gamma": 104.67}, "sites": [["Cd", "1a", 0, 0, 0], ["C", "2i", 0.0531, 0.5873, 0.6839], ["C", "2i", 0.0582, 0.4508, 0.7148], ["C", "2i", 0.2196, 0.0435, 0.324], ["C", "2i", 0.2036, 0.7023, 0.708], ["C", "2i", 0.2175, 0.4268, 0.7661], ["C", "2i", 0.2415, 0.7346, 0.0657], ["C", "2i", 0.2886, 0.0305, 0.5682], ["C", "2i", 0.363, 0.6784, 0.7614], ["C", "2i", 0.3712, 0.5397, 0.7879], ["C", "2i", 0.4591, 0.4805, 0.1641], ["C", "2i", 0.4917, 0.2211, 0.5182], ["O", "2i", 0.1222, 0.2846, 0.4325], ["O", "2i", 0.2404, 0.4721, 0.3665], ["O", "2i", 0.24, 0.1003, 0.2289], ["N", "2i", 0.1146, 0.388, 0.3753], ["N", "2i", 0.2778, 0.612, 0.1008], ["N", "2i", 0.3358, 0.0877, 0.4621], ["N", "2i", 0.3704, 0.8503, 0.0755], ["N", "2i", 0.4412, 0.6053, 0.1396], ["H", "2i", 0.0618, 0.6343, 0.3023], ["H", "2i", 0.0999, 0.9494, 0.298], ["H", "2i", 0.1647, 0.9358, 0.5136], ["H", "2i", 0.1755, 0.52, 0.0866], ["H", "2i", 0.194, 0.809, 0.6897], ["H", "2i", 0.2247, 0.3212, 0.7906], ["H", "2i", 0.2734, 0.1192, 0.6375], ["H", "2i", 0.3387, 0.9346, 0.0331], ["H", "2i", 0.3485, 0.3867, 0.1534], ["H", "2i", 0.3921, -0.0065, 0.6365], ["H", "2i", 0.3995, 0.7973, 0.3981], ["H", "2i", 0.4665, 0.3185, 0.5646], ["H", "2i", 0.4897, 0.8402, 0.0935], ["H", "2i", 0.484, 0.7668, 0.7847], ["H", "2i", 0.5251, 0.2437, 0.4313], ["S", "2i", 0.03, 0.7299, 0.0163], ["Cl", "2i", 0.2285, 0.0751, 0.8961]], "relaxed_in": "r²SCAN+rVV10", "starting_structure": "a measured one from the Crystallography Open Database"}, "ground_state": {"method": "r²SCAN+rVV10", "program": "dft", "energy_above_hull_meV_per_atom": 299, "magnetic_order": "none"}, "notes_on_the_results": {"notes": ["Without the coupling, neither edge is a threefold level that lies clear of the other bands, so no split-off energy is given.", "The remaining notes are on the crystal's structure and ground state.", "Its volume ends 6% smaller than in the measured structure from which it began. The calculation leaves out thermal and zero-point expansion.", "In our tests on crystals of molecules, so narrow a gap in r²SCAN+rVV10 was typically 25 to 40% narrower than HSE06's, which may itself be too narrow."]}, "run_times": {"this_property": ["r²SCAN single point, 2 runs (73 atoms): 16 s (18 k-points) and 62 s (64 k-points) on 16 vCPUs (Intel Xeon).", "r²SCAN single point with band energies, 3 runs (73 atoms, 18 k-points): from 27 s (bands at 15 k-points) to 46 s (bands at 59 k-points) on 16 vCPUs (Intel Xeon), summing to 1.8 min.", "r²SCAN+SOC single point with band energies (73 atoms, 18 k-points, with a search for the band edges over many further k-points): 28 s on 16 vCPUs (AMD EPYC).", "Together these used 56 vCPU-minutes."]}}